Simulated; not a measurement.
{"step": "SiH3OH* → SiH2OH* + H*", "face": "Mo(321)", "about": "Part of a network of reactions for the thermal atomic layer deposition of Mo on itself. The slab was cut from the crystal at rev-vdW-DF2's lattice (a = 3.149 Å), and is 8.2 Å thick, with its lowest 45% of atoms held. It has narrow (110) terraces, between close-packed steps. In rev-vdW-DF2's tests of this slab with Cl, CO and an adatom, a finer k-mesh than the energies' moved an energy of adsorption by up to 0.02 eV (0.9%), a wider cell (where the site was the same) by 0.010 eV (0.5%), and more held layers by 0.007 eV (0.4%), where the percentages are of those energies' mean size.", "method": "Plane-wave PAW DFT in our DFT code. rev-vdW-DF2 made the structures and vibrations, from starts that learned potentials proposed, and r²SCAN+rVV10, optB88-vdW and RPBE are single points on those structures. optB88-vdW is close kin to rev-vdW-DF2, so their agreement shows little, and RPBE has no dispersion, so it binds large fragments too weakly. A star marks what is adsorbed. Each fragment is alone in its cell on a clean face, where a film that grows is crowded and rough. Energies are electronic, with no zero-point energy unless they say so. The slab is Mo66, with its lowest 30 atoms held, in a cell of 1.11 nm² by 25 Å, with a dipole correction. Its k-mesh is 2×2 shifted for structures and 3×3 for energies, which are extrapolated from a Gaussian smearing of 0.2 eV. Each energy had a search for lower electronic states. rev-vdW-DF2's also tested for a magnet, and the other methods have spin only where it found one. Wavenumbers are with the slab held still, so by the reduced mass the stretch of a bond to one of its atoms is too low, by up to about half where that atom is much the lighter. Reactants and products are each at their lowest found, and apart, from runs that aren't among those timed here. For a metal complex that any cycle doses, a whole silane, H2, O2, O3 and N2O, that is only among the forms in which it lands from the gas. Free molecules and solids were relaxed in rev-vdW-DF2 too, in cells and meshes of their own, and each method has one cutoff for them and the slab. Atoms count as bonded within 1.22 times the sum of their covalent radii plus 0.1 Å, and hollows of different stacking aren't told apart.", "search": "The learned potential PET-MAD began 18 scans and 40 guesses with the bonds half made, and refined the lowest, which it also tried at 24 other places. Another learned potential climbed from 32 copies of the lowest tops. DFT tried 4 of the lowest paths, and a lower one may exist. Moves between sites and conformers are taken to be faster than the step. One calculator jumped between all these structures, which is the likely cause of any warning on its trajectory's energy.", "known_errors": ["Against 15 barriers of small molecules on Ru, Rh, Ir and NiAl, derived from measurements (three are those of functionals that match molecular beams, one of them RPBE), the mean absolute error was 0.41 eV (46% of the mean size) in rev-vdW-DF2, 0.50 (55%) in r²SCAN+rVV10, 0.35 (39%) in optB88-vdW and 0.16 (18%) in RPBE. On average rev-vdW-DF2 put the 7 from the gas 0.56 eV (77%) too low, the 5 splittings on the surface 0.29 eV (31%) too low and the 3 recombinations 0.28 eV (22%) too high. In rev-vdW-DF2, 29 differences between them of over 0.2 eV (0.87 on average) were 58% off, and 86% had the right sign. So rev-vdW-DF2 missed our pass mark (0.2 eV and 25%, with differences under 50% off and 85% right in sign). RPBE met it. Trends between faces are barely tested. No measured case had a halogen, a precursor or a large ligand, or was on Mo or a silicide.", "A random 162 steps were searched again on PET-MAD alone, about three times as hard and from another seed. In rev-vdW-DF2 its top was over 0.1 eV lower (about 14% of a typical barrier) in 24, and that much higher in 11. Only 10 of the lower ones were converged saddles that lead to the products, and those were at most 0.5 eV lower.", "As a test of the program alone, VASP made r²SCAN+rVV10 single points on the same structures for 1099 steps of smaller fragments without spin. Its barriers differed from our DFT code's by a mean 0.004 eV (0.6% of their mean size), and by at most 0.03."], "outcome": "The top is a saddle that was converged on DFT's forces, with a negative curvature along its mode. DFT relaxations from its two sides gave the structures before and after it. Those could stop at 0.05 eV/Å, so either may be a shelf and no true minimum.", "top_above_the_reactants_eV": {"rev-vdW-DF2": 0.13, "r²SCAN+rVV10": 0.08, "optB88-vdW": 0.18, "RPBE": -0.01, "range": "0.19 eV, of values near zero (0.10 eV without RPBE)"}, "top_above_the_free_molecule_eV": {"rev-vdW-DF2": -2.27, "r²SCAN+rVV10": -2.66, "optB88-vdW": -2.07, "RPBE": -1.67, "range": "0.99 eV, 46% of their mean size (0.59 eV without RPBE)", "signs": "agree"}, "reaction_energy_eV": {"rev-vdW-DF2": -1.01, "r²SCAN+rVV10": -1.12, "optB88-vdW": -0.95, "RPBE": -1.04, "range": "0.17 eV, 17% of their mean size (0.17 eV without RPBE)", "signs": "agree"}, "rates": {"about": "By transition-state theory, at kT/h over the highest in free energy of the top and the two sides, with no tunnelling, diffusion or count of equivalent paths. Where two fragments meet, a constant is per site, and is to be multiplied by both coverages. The adsorbate's atoms vibrate harmonically on a rigid slab, with imaginary modes and those under 50 cm⁻¹ raised to that, which understates the entropy of what is loosely bound.", "°C": [200, 300, 400], "forward": {"rev-vdW-DF2_zero_point_change_to_the_top_eV": -0.11, "rev-vdW-DF2_prefactor_over_the_top_at_300_°C_per_s": "4.6e+13", "log10_rate_constant_per_s": {"rev-vdW-DF2": [13.0, 13.1, 13.1], "r²SCAN+rVV10": [13.0, 13.1, 13.1], "optB88-vdW": [12.8, 13.0, 13.1], "RPBE": [13.0, 13.1, 13.1], "range": [0.2, 0.1, 0.0], "range_without_RPBE": [0.2, 0.1, 0.0]}}, "backward": {"rev-vdW-DF2_zero_point_change_to_the_top_eV": -0.06, "rev-vdW-DF2_prefactor_over_the_top_at_300_°C_per_s": "1.2e+13", "log10_rate_constant_per_s": {"rev-vdW-DF2": [1.0, 3.1, 4.5], "r²SCAN+rVV10": [-0.1, 2.1, 3.7], "optB88-vdW": [1.5, 3.6, 4.9], "RPBE": [0.8, 2.8, 4.3], "range": [1.6, 1.5, 1.2], "range_without_RPBE": [1.6, 1.5, 1.2]}}, "from_the_gas": {"about": "Of an ideal gas that is trapped at every collision, and then either leaves or takes this step, on 15 sites a nm².", "collisions_per_site_and_s_at_10_Pa": [12000.0, 11000.0, 9800.0], "log10_chance_per_collision": {"rev-vdW-DF2": [0.0, 0.0, 0.0], "r²SCAN+rVV10": [0.0, 0.0, 0.0], "optB88-vdW": [0.0, 0.0, 0.0], "RPBE": [0.0, 0.0, 0.0], "range": [0.0, 0.0, 0.0], "range_without_RPBE": [0.0, 0.0, 0.0]}}}, "in_rev-vdW-DF2": {"apart": {"SiH3OH*": "O to 1 Mo; Si to 3 Mo; H to 1 Mo (×2)", "H*": "H to 2 Mo", "SiH2OH*": "Si to 6 Mo; H to 1 Mo (×2)"}, "along_the_path": {"before": {"eV_against_the_top_on_the_structures_mesh": -0.1, "parting_Si3–H6_Å": 1.68, "bonded": "Si to 3 Mo; H to 1 Mo (×3)"}, "top": {"eV_against_the_top_on_the_structures_mesh": 0.0, "parting_Si3–H6_Å": 2.01, "bonded": "Si to 3 Mo; H to 1 Mo (×3)"}, "after": {"eV_against_the_top_on_the_structures_mesh": -0.51, "parting_Si3–H6_Å": 3.21, "bonded": "Si to 3 Mo; H to 1 Mo (×2); H to 2 Mo"}}, "at_the_top": {"bonds_to_the_slab_Å": {"Si3–Mo(s)": [2.51, 2.52, 2.56], "H4–Mo(s)": [1.83], "H5–Mo(s)": [1.84], "H6–Mo(s)": [1.81]}, "own_bonds_Å": {"O1–H2": 0.97, "O1–Si3": 1.66, "Si3–H4": 1.73, "Si3–H5": 1.75}, "bader_charge_e": -0.73, "bader_charges_e": {"O1": -1.37, "H2": 0.57, "Si3": 1.5, "H4": -0.51, "H5": -0.54, "H6": -0.39}, "work_function_eV": {"clean": 4.45, "with_it": 4.37}, "d_band_centre_of_the_bonded_atoms_when_clean_eV": -0.17, "largest_move_of_a_slab_atom_Å": 0.14, "wavenumbers_cm-1": "519i 91 115 222 239 268 276 317 370 511 805 880 933 1051 1502 1549 1570 3727", "structure_Å": "O1 0.00 0.00 3.13; H2 0.70 0.11 3.79; Si3 0.41 0.38 1.57; H4 -1.08 -0.32 1.04; H5 2.09 -0.03 1.82; H6 -0.33 2.25 1.68; Mo(s) -0.54 -0.12 -0.70; Mo(s) 0.42 2.39 0.04; Mo(s) 2.47 0.39 0.06"}}, "doubts": ["Some of these results are doubtful; see the notes after them."], "notes_on_the_results": {"doubts": ["On PET-MAD the molecule broke as it landed in 34 of 40 tries, so it probably also has a faster way to split than this one."]}, "run_times": ["a search for a fragment's poses with the learned potential PET-MAD (72 atoms): 447 s on 16 vCPUs (Intel Xeon).", "a search for a step's saddles with the learned potential PET-MAD (72 atoms): 940 s on 16 vCPUs (AMD EPYC).", "rev-vdW-DF2 search for a saddle and its ends in our DFT code, with the learned potential PET-MAD choosing the steps, 2 runs (72 atoms): 731 to 967 s each on 16 vCPUs (AMD EPYC, Intel Xeon).", "rev-vdW-DF2 relaxation of a slab in our DFT code (66 atoms): 29 s on 16 vCPUs (AMD EPYC).", "rev-vdW-DF2 single point on a slab in our DFT code, with a search for lower electronic states, 3 runs (66 to 72 atoms): 16 to 300 s each on 16 vCPUs (AMD EPYC).", "r²SCAN+rVV10 single point on a slab in our DFT code, with a search for lower electronic states, 2 runs (66 to 72 atoms): 117 to 153 s each on 16 vCPUs (AMD EPYC).", "optB88-vdW single point on a slab in our DFT code, with a search for lower electronic states, 2 runs (66 to 72 atoms): 36 to 53 s each on 16 vCPUs (AMD EPYC).", "RPBE single point on a slab in our DFT code, with a search for lower electronic states, 2 runs (66 to 72 atoms): 34 to 131 s each on 16 vCPUs (AMD EPYC, Intel Xeon).", "searches for saddles and their ends with a learned potential, and not DFT (72 atoms): 9 s on one shared H100.", "rev-vdW-DF2 force constants of an adsorbate by finite differences in our DFT code (72 atoms): 1,734 s on 16 vCPUs (Intel Xeon)."]}